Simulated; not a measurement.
{"formula": "AgGeSiP3", "space_group": "Cm", "property": "point defect", "of": {"defect": "Al on Si's site"}, "method": {"name": "HSE06 supercell at one k-point, with the atoms held where r²SCAN left them after a search in PBEsol, and corrected for its size", "program": "VASP 6.6.1, with our DFT code for the band gap and the permittivities, and pydefect 0.10.1 for the correction", "known_error": "Only two deep acceptors' levels were checked, which were 0.06 and 0.13 eV deeper than measured; those tests had no host whose gap r²SCAN closes."}, "notes": ["Charges from +1 to −1 were calculated, in a supercell of 54 atoms whose images lie 11.3 Å apart. There, at one mean-value k-point, away from Γ, VASP relaxed eight defect structures with PBEsol, and then, with r²SCAN, the best at each charge that the defect held. A relaxation stops, often at its first step in the second functional, once it is predicted to gain under 4 meV more in the first or 8 meV in the second, and that gain is counted. One that runs out of steps may have up to 50 meV left. The size correction (after Kumagai and Oba) uses a static permittivity of 12.0 to 12.7 by axis, from our DFT code's perturbation theory with r²SCAN. That functional gives this crystal next to no gap, so the permittivity is a rough one, from a coarse k-mesh that avoids the points of high symmetry, and with the response to a field in HSE06.", "A shallow level's depth isn't the hybrid's own, since the model takes its mass and permittivity from the study in r²SCAN."], "caution": "Some of these results are doubtful; see the notes after them.", "values": {"host_band_gap_eV": 0.31, "stable_charges": [0, -1], "transition_levels": [{"charges": "0/-1", "above_valence_band_eV": 0.04, "below_conduction_band_eV": 0.27, "kind": "shallow acceptor"}]}, "structure": {"cell": {"a": 12.743, "b": 3.753, "c": 5.608, "beta": 115.89}, "sites": [["Ag", "2a", 0, 0, 0], ["Ge", "2a", 0.3336, 0, 0.3368], ["Si", "2a", 0.6635, 0, 0.665], ["P", "2a", 0.1735, 0, 0.9139], ["P", "2a", 0.5033, 0, 0.2928], ["P", "2a", 0.8218, 0, 0.5803]], "relaxed_in": "r²SCAN", "starting_structure": "a calculated one from the Open Quantum Materials Database"}, "ground_state": {"method": "r²SCAN", "program": "our DFT code", "energy_above_hull_meV_per_atom": 22, "magnetic_order": "none"}, "notes_on_the_results": {"notes": ["VASP then ran HSE06 on two of the defect's structures and on the perfect cell, with the atoms held. Those are the states that were stable in r²SCAN or might become so, and the hybrid hasn't tested any other charge. The valence-band top is the perfect cell's highest level, moved by r²SCAN's step from its k-point to the true top, and the gap of 0.3 eV is HSE06's by our DFT code.", "As the Fermi level rises through the gap, the defect's charge goes from 0 to −1. (0/−1) is shallow: no deeper state of its hole was found, and a hydrogen-like model with a calculated band mass of 0.51 free-electron masses binds it by roughly 0.045 eV. No positive state was found to be stable in the gap.", "Counting from the valence-band top, the study from r²SCAN's energies, in the same gap, has (0/−1) shallow, about 0.045 eV from the valence-band top by a hydrogen-like model.", "At a charge of −1, it has 4 P at 2.26 to 2.37 Å, where Si had 4 P at 2.19 to 2.31 Å.", "With so narrow a gap in r²SCAN the bands are far from parabolic, so the band mass is rough, and so is a shallow level's depth. Only the nearest neighbours are listed, so longer bonds may be left out.", "In r²SCAN the crystal's bands meet or nearly do, so its step to the valence-band top is rough.", "The remaining notes are on the crystal's structure and ground state.", "The ground state's bands, in r²SCAN, touch or overlap only slightly, and that functional can close a real gap."]}, "run_times": {"this_property": ["Our DFT code, r²SCAN single point (6 atoms, 72 k-points): 7 s on 4 vCPUs (Intel Xeon Platinum 8375C).", "Our DFT code, HSE06 single point with band energies, 2 runs (6 atoms, 135 k-points): 49 s (bands at 5 k-points) and 71 s (bands at 4 k-points) on 16 vCPUs (AMD EPYC).", "Our DFT code, r²SCAN single point with band energies (6 atoms, 144 k-points, bands at 4 k-points): 8 s on 4 vCPUs (Intel Xeon 6975P-C).", "Our DFT code, r²SCAN DFPT permittivity and Born charges with their ground state (6 atoms, 72 k-points): 14 s on one H100 GPU.", "Our DFT code, HSE06 DFPT permittivity and Born charges with their ground state (6 atoms, 72 k-points): 8.4 min on 16 vCPUs (Intel Xeon 6975P-C).", "Our DFT code, r²SCAN DFPT Γ-point phonons with their ground state (6 atoms, 72 k-points): 19 min on 4 vCPUs (Intel Xeon Platinum 8259CL).", "pydefect, finite-size charge corrections, 11 runs: 2 to 3 s each on 4 vCPUs (AMD EPYC), summing to 27 s.", "Its runs, timed or not, include those on the perfect crystal, and the semilocal search for the defect's structures."]}}